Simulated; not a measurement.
{"formula": "Mn3SnC", "space_group": "Pm-3m", "property": "optical response and colour of a metal", "method": {"name": "r²SCAN", "program": "dft", "known_error": "In our tests on 21 metals, its reflectance near 633 nm missed the measured one by 4 percentage points in the median, but by 19 to 28 in copper, TiN and AuAl₂, and in an earlier test by 38 in VN."}, "notes": ["The spectrum is that of independent particles, without local fields or spin–orbit coupling. The free electrons' damping isn't calculated, but taken as 0.1 eV. The transitions between bands are smeared by 0.1 eV, and their lifetimes, which would smooth peaks and dips, are left out.", "A reflectance is a flat surface's at normal incidence, and the colour is that of its mirror reflection in daylight. They and ε are means over polarisations. The film is free-standing and has that mean ε, and the sunlight is AM1.5G. The sphere is far smaller than the wavelength, and a value for a range is a mean over photon energy.", "These are the figures of the magnetic order that is given, and can change much with that order. The plasma energy and colour can be far off if the moments are false. Its magnetic order, with its orbitals, has less symmetry than the structure, and so adds to any difference between polarisations. Domains, or warmth, would average that part out.", "The lowest plasmon is taken as the first energy at which ε₁ rises through zero with an ε₂ under 2, or under 5 if that zero is sharp. The strongest peak of energy loss can lie far higher. Over 8 eV ε₁ often grazes zero, so the plasmon can be many eV wide, and another zero could have counted. Its energy hasn't been tested against measurement.", "The remaining notes are on the crystal's structure and ground state.", "r²SCAN can give a metal moments that are too large, or that the real one lacks, and can choose the wrong order.", "r²SCAN's large moments on Mn made several metals' volumes over 5% too large in our tests."], "caution": "The crystal's structure or ground state is in some doubt; see the notes after the results.", "structure": {"cell": {"a": 4.091}, "sites": [["Mn", "3c", 0, 0.5, 0.5], ["Sn", "1a", 0, 0, 0], ["C", "1b", 0.5, 0.5, 0.5]], "relaxed_in": "r²SCAN", "starting_structure": "a calculated one from the Materials Project"}, "values": {"unscreened_plasma_energy_of_free_electrons_eV": 2.54, "lowest_plasmon_eV": 15.99, "interband_onset_eV": null, "reflectance_percent": {"450 nm": 47, "550 nm": 48, "633 nm": 49, "650 nm": 48}, "permittivity_at_633_nm": {"ε1": 3.9, "ε2": 18}, "interband_ε2": {"0.5 eV": 41, "0.75 eV": 39, "1 eV": 41, "1.25 eV": 35, "1.5 eV": 24, "2 eV": 18, "3 eV": 14, "5 eV": 8.7}, "colour_CIELAB": {"L*": 75, "a*": 1, "b*": 1, "C*": 2}, "sunlight_absorbed_by_an_opaque_piece_percent": 46, "daylight_through_a_10_nm_film_percent": 26, "width_of_hyperbolic_range_eV": null, "absorption_of_a_small_sphere_in_water_um2_per_um3": {"400 to 700 nm": 15, "700 to 1350 nm": 5.4}, "mean_interband_ε2_from_800_to_2500_nm": 37}, "ground_state": {"method": "r²SCAN", "program": "dft", "energy_above_hull_meV_per_atom": 0, "magnetic_order": "antiferromagnetic"}, "notes_on_the_results": {"notes": ["The free electrons' plasma energy is 2.54 eV (2.6 at 44° from b, 2.6 at 35° from c and 2.4 at 55° from a). The mean ε₁ first rises through zero at 0.38 eV, but with an ε₂ of 46 that is too damped to count as a plasmon. The lowest zero that is sharp, or has little loss, is the plasmon at 15.99 eV.", "Up to 8 eV, the mean ε₂ of the transitions between bands has a local peak of 12 at 4.3 eV. It is already over 1 at 0.3 eV, the lowest energy that is looked at, so no onset is given. A clear window, in which it stays under 1 just above the plasmon, is looked for only where the plasmon lies under 5 eV.", "The absorption of a small sphere of it in water has no strong, clear peak between 0.5 and 5 eV, but rises to 52 μm² per μm³ by 5 eV. The sphere's plasmon needs ε₁ near −3.5 and a small ε₂.", "From 3.02 eV to 3.66 eV, ε₁ is negative for one polarisation and positive for another, and that is the widest of several such stretches. But to count as hyperbolic it has to be larger in size than ε₂ in both, and no such range is 0.05 eV wide. Within that stretch it comes nearest at 3.40 eV, where ε is −2.8 + 11i at 36° from a and 3.5 + 8.1i at 55° from a.", "The order of its spins splits polarisations that the structure makes alike, so its contrast between polarisations and any hyperbolic range may owe something to that order, and aren't given as values.", "The remaining notes are on the crystal's structure and ground state.", "In its magnetic order, a distortion strains the crystal by up to 2.9%, which is averaged out in the structure that is given."]}, "run_times": {"this_property": ["r²SCAN single point with independent-particle optics (10 atoms, 9×9×9 k-mesh, 73 empty bands, spin-polarised): 16 min on 16 vCPUs (AMD EPYC)."]}}